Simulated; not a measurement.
{"formula": "AuInO2", "space_group": "P6_3/mmc", "property": "refractive index and optical absorption", "method": {"name": "r²SCAN by independent particles, moved to HSE06's gap, without excitons, local fields, phonons or spin–orbit coupling", "program": "dft", "known_error": "In our tests on 54 crystals with direct gaps over 1.2 eV, it missed the refractive index measured below the gap by 3% on average, while Abbe numbers were about a quarter too high, and absorption near the edge was often only half the measured."}, "notes": ["If p, d or f levels of Au form a band edge, spin–orbit coupling mixes them, which can brighten a weak or forbidden transition, though not one that parity forbids, and can shrink the spread between polarisations.", "The onsets share the error of HSE06's gap. In our tests on 31 oxides and halides of Zn, Cd, Ga, In, Ge, Sn or Sb, HSE06's gap was nearly always narrower than the measured one, by 0.55 eV on average.", "The remaining notes are on the crystal's structure and ground state.", "The gap of an oxide of Zn, Cd, In or tetravalent Sn in r²SCAN is often half the real one."], "caution": "Some of these results are doubtful; see the notes after them.", "structure": {"cell": {"a": 3.319, "c": 12.365}, "sites": [["Au", "2c", "1/3", "2/3", 0.25], ["In", "2a", 0, 0, 0], ["O", "4f", "1/3", "2/3", 0.0842]], "relaxed_in": "r²SCAN", "starting_structure": "a calculated one from the Materials Project"}, "values": {"refractive_index_at_long_wavelengths": 2.29, "electronic_permittivity": 5.25, "refractive_index_at_589_nm": 2.4, "refractive_index_at_589_nm_by_polarisation": {"across c": 2.48, "along c": 2.23}, "birefringence_at_long_wavelengths": 0.185, "birefringence_at_589_nm": 0.249, "abbe_number": null, "onset_of_direct_absorption_at_1_per_μm_eV": 3.39, "onset_above_band_gap_eV": 2.34, "onset_of_direct_absorption_at_10_per_μm_eV": 4.21, "direct_absorption_at_589_nm_per_μm": 0, "efficiency_of_an_ideal_solar_cell_0.5_μm_thick_by_direct_absorption_percent": 1.2}, "ground_state": {"method": "r²SCAN", "program": "dft", "energy_above_hull_meV_per_atom": 26, "magnetic_order": "none"}, "notes_on_the_results": {"notes": ["Every transition is moved up by 1.09 eV, which makes the least direct gap 2.47 eV, as in HSE06. The band gap in HSE06 is 1.06 eV, and without phonons nothing is absorbed between the two.", "The transition across r²SCAN's least direct gap, at Γ, is forbidden or nearly so: its Kane energy 2|p|²/m is under 0.01 eV. The first transition at that point whose mean Kane energy is 1 eV or more lies 2.26 eV higher.", "Direct absorption that is under 1 per μm, but can still matter in a thick piece, begins at the least direct gap of 2.47 eV.", "Some polarisation reaches 1 per μm at 3.28 eV, and at 4.20 eV all of them do, a spread of 0.92 eV. By axis, it is first reached at 3.28 eV across c and 4.20 eV along c.", "Up to 9 eV, the mean ε₂, smoothed by 0.1 eV, has a peak of 9.9 at 5.2 eV.", "The mean index rises by 0.0904 from 656 to 486 nm, for an Abbe number of 15.5, which doesn't count, since the crystal absorbs at or near those wavelengths.", "Sunlight (AM1.5G) offers 45.4 mA/cm² above the band gap of 1.06 eV, of which a film 500 nm thick on a mirror, with no reflection at its front, absorbs 1.9 by direct transitions. With only the radiative loss of a perfect absorber with that gap, a film's efficiency would be 1.2%. With so indirect a gap a real film also absorbs with a phonon's help, as silicon does, and could be far more efficient.", "Spin–orbit coupling, which is left out, narrows the least direct gap by 0.20 eV, and may move the onsets by as much."]}, "run_times": {"this_property": ["HSE06 single point with band energies (8 atoms, 192 k-points, bands at 4 k-points): 9 s on 16 vCPUs (AMD EPYC 9R45).", "r²SCAN single point with independent-particle optics (8 atoms, 363 k-points, 70 bands, k·p interpolation between the k-points): 37 s on 4 vCPUs (Intel Xeon).", "r²SCAN single point with independent-particle optics (8 atoms, 363 k-points, 1 k-point for the optics, 12 empty bands): 10 s on 4 vCPUs (Intel Xeon).", "Together these used 5.5 vCPU-minutes."]}}